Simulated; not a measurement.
{"formula": "Mg2ZnSnF8", "space_group": "Cmmm", "property": "Bader charges", "method": {"name": "r²SCAN, with Bader's analysis of the density", "program": "our DFT code", "known_error": "In our tests on over 100 crystals, our DFT code's and VASP's mean charges of an element differed by 0.01 e in the median, and by about 0.3 e at most, in perchlorates, where our DFT code's match a calculation with all the electrons."}, "notes": ["A Bader charge is not an oxidation state: in a salt it's usually smaller, and in an alloy it also counts how the atoms share the space.", "Our own script averages the atoms' charges, and gives any maximum of the density on a bond between two like atoms of a non-metal or metalloid to those atoms.", "The values leave out spin–orbit coupling.", "The remaining notes are on the crystal's structure and ground state.", "The gap of a halide in r²SCAN is typically 25 to 35% too narrow, by our tests."], "values": {"mean_charges_e": {"Mg": 1.8, "Zn": 1.52, "Sn": 1.69, "F": -0.85}, "mean_basin_volumes_Å3": {"Mg": 4.8, "Zn": 8.7, "Sn": 18.3, "F": 14.8}}, "structure": {"cell": {"a": 6.832, "b": 6.98, "c": 6.494}, "sites": [["Mg", "4k", 0, 0, 0.2362], ["Zn", "2b", 0.5, 0, 0], ["Sn", "2c", 0.5, 0, 0.5], ["F", "4i", 0, 0.1946, 0], ["F", "4j", 0, 0.1689, 0.5], ["F", "8o", 0.2877, 0, 0.216]], "relaxed_in": "r²SCAN", "starting_structure": "a calculated one from the Alexandria database"}, "ground_state": {"method": "r²SCAN", "program": "our DFT code", "energy_above_hull_meV_per_atom": 103, "magnetic_order": "none"}, "run_times": {"this_property": ["Our DFT code, r²SCAN single point with Bader charges (12 atoms, 256 k-points): 13 s on 4 vCPUs (AMD EPYC)."]}}